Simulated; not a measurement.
{"step": "CH3C(C)C(CH)O* → CH3C(C)CO* + CH*", "face": "Ru(0001)", "about": "Part of a network of reactions for the thermal atomic layer deposition of Ru on itself. The slab was cut from the crystal at rev-vdW-DF2's lattice (a = 2.711, c = 4.276 Å), and is 6.4 Å thick, with its lowest 50% of atoms held. In rev-vdW-DF2's tests of this slab with Cl, CO and an adatom, a finer k-mesh than the energies' moved an energy of adsorption by up to 0.01 eV (0.5%), a wider cell (where the site was the same) by 0.01 eV (0.6%), and more held layers by 0.07 eV (3.3%), where the percentages are of those energies' mean size.", "method": "Plane-wave PAW DFT in our DFT code. rev-vdW-DF2 made the structures and vibrations, from starts that learned potentials proposed, and r²SCAN+rVV10, optB88-vdW and RPBE are single points on those structures. optB88-vdW is close kin to rev-vdW-DF2, so their agreement shows little, and RPBE has no dispersion, so it binds large fragments too weakly. A star marks what is adsorbed. Each fragment is alone in its cell on a clean face, where a film that grows is crowded and rough. Energies are electronic, with no zero-point energy unless they say so. The slab is Ru64, with its lowest 32 atoms held, in a cell of 1.02 nm² by 25 Å, with a dipole correction. Its k-mesh is 2×2 shifted for structures and 3×3 shifted for energies, which are extrapolated from a Gaussian smearing of 0.2 eV. Each energy had a search for lower electronic states. rev-vdW-DF2's also tested for a magnet, and the other methods have spin only where it found one. Wavenumbers are with the slab held still, so by the reduced mass the stretch of a bond to one of its atoms is too low, by up to about half where that atom is much the lighter. Reactants and products are each at their lowest found, and apart, from runs that aren't among those timed here. Atoms count as bonded within 1.22 times the sum of their covalent radii plus 0.1 Å, and hollows of different stacking aren't told apart.", "search": "The learned potential PET-MAD began 18 scans and 40 guesses with the bonds half made, and refined the lowest, which it also tried at 24 other places. Another learned potential climbed from 32 copies of the lowest tops. DFT tried 1 of the lowest paths, and a lower one may exist. Moves between sites and conformers are taken to be faster than the step. One calculator jumped between all these structures, which is the likely cause of any warning on its trajectory's energy.", "known_errors": ["Against 15 barriers of small molecules on Ru, Rh, Ir and NiAl, derived from measurements (three are those of functionals that match molecular beams, one of them RPBE), the mean absolute error was 0.41 eV (46% of the mean size) in rev-vdW-DF2, 0.50 (55%) in r²SCAN+rVV10, 0.35 (39%) in optB88-vdW and 0.16 (18%) in RPBE. On average rev-vdW-DF2 put the 7 from the gas 0.56 eV (77%) too low, the 5 splittings on the surface 0.29 eV (31%) too low and the 3 recombinations 0.28 eV (22%) too high. In rev-vdW-DF2, 29 differences between them of over 0.2 eV (0.87 on average) were 58% off, and 86% had the right sign. So rev-vdW-DF2 missed our pass mark (0.2 eV and 25%, with differences under 50% off and 85% right in sign). RPBE met it. Trends between faces are barely tested. No measured case had a halogen, a precursor or a large ligand, or was on Mo or a silicide.", "A random 162 steps were searched again on PET-MAD alone, about three times as hard and from another seed. In rev-vdW-DF2 its top was over 0.1 eV lower (about 14% of a typical barrier) in 24, and that much higher in 11. Only 10 of the lower ones were converged saddles that lead to the products, and those were at most 0.5 eV lower.", "As a test of the program alone, VASP made r²SCAN+rVV10 single points on the same structures for 1099 steps of smaller fragments without spin. Its barriers differed from our DFT code's by a mean 0.004 eV (0.6% of their mean size), and by at most 0.03."], "outcome": "The top is a saddle that was converged on DFT's forces, with a negative curvature along its mode. DFT relaxations from its two sides gave the structures before and after it. Those could stop at 0.05 eV/Å, so either may be a shelf and no true minimum.", "top_above_the_reactants_eV": {"rev-vdW-DF2": 0.42, "r²SCAN+rVV10": 0.46, "optB88-vdW": 0.43, "RPBE": 0.47, "range": "0.05 eV, 11% of their mean size (0.04 eV without RPBE)"}, "reaction_energy_eV": {"rev-vdW-DF2": -0.62, "r²SCAN+rVV10": -0.74, "optB88-vdW": -0.59, "RPBE": -0.4, "range": "0.34 eV, 58% of their mean size (0.15 eV without RPBE)", "signs": "agree"}, "rates": {"about": "By transition-state theory, at kT/h over the highest in free energy of the top and the two sides, with no tunnelling, diffusion or count of equivalent paths. Where two fragments meet, a constant is per site, and is to be multiplied by both coverages. The adsorbate's atoms vibrate harmonically on a rigid slab, with imaginary modes and those under 50 cm⁻¹ raised to that, which understates the entropy of what is loosely bound.", "°C": [200, 300, 400], "forward": {"rev-vdW-DF2_zero_point_change_to_the_top_eV": -0.04, "rev-vdW-DF2_prefactor_over_the_top_at_300_°C_per_s": "5.8e+12", "log10_rate_constant_per_s": {"rev-vdW-DF2": [8.7, 9.5, 10.0], "r²SCAN+rVV10": [8.2, 9.1, 9.7], "optB88-vdW": [8.5, 9.3, 9.9], "RPBE": [8.1, 9.0, 9.6], "range": [0.6, 0.5, 0.4], "range_without_RPBE": [0.5, 0.4, 0.3]}}, "backward": {"rev-vdW-DF2_zero_point_change_to_the_top_eV": 0.0, "rev-vdW-DF2_prefactor_over_the_top_at_300_°C_per_s": "1.5e+13", "log10_rate_constant_per_s": {"rev-vdW-DF2": [2.1, 4.1, 5.5], "r²SCAN+rVV10": [0.3, 2.6, 4.2], "optB88-vdW": [2.3, 4.2, 5.6], "RPBE": [3.9, 5.5, 6.7], "range": [3.6, 2.9, 2.5], "range_without_RPBE": [2.0, 1.6, 1.4]}}}, "in_rev-vdW-DF2": {"apart": {"CH3C(C)C(CH)O*": "C to 3 Ru (×2); C to 1 Ru", "CH*": "C to 3 Ru", "CH3C(C)CO*": "C to 3 Ru (×2); C to 1 Ru; O to 1 Ru"}, "along_the_path": {"before": {"eV_against_the_top_on_the_structures_mesh": -0.42, "parting_C7–C8_Å": 1.52, "bonded": "C to 3 Ru (×2); C to 1 Ru"}, "top": {"eV_against_the_top_on_the_structures_mesh": 0.0, "parting_C7–C8_Å": 1.88, "bonded": "C to 3 Ru (×2); C to 1 Ru (×2)"}, "after": {"eV_against_the_top_on_the_structures_mesh": -0.86, "parting_C7–C8_Å": 2.67, "bonded": "C to 3 Ru (×3); C to 1 Ru; O to 1 Ru"}}, "at_the_top": {"bonds_to_the_slab_Å": {"C1–Ru(s)": [2.0, 2.01, 2.09], "C2–Ru(s)": [2.25], "C7–Ru(s)": [2.34], "C8–Ru(s)": [2.04, 2.07, 2.1]}, "own_bonds_Å": {"C1–C2": 1.42, "C2–C3": 1.5, "C2–C7": 1.49, "C7–C8": 1.88, "C7–O10": 1.21}, "bader_charge_e": -1.05, "bader_charges_e": {"C1": -0.48, "C2": -0.07, "C3": 0.04, "C7": 0.88, "C8": -0.52, "O10": -1.08}, "work_function_eV": {"clean": 5.3, "with_it": 5.18}, "d_band_centre_of_the_bonded_atoms_when_clean_eV": -1.46, "largest_move_of_a_slab_atom_Å": 0.11, "wavenumbers_cm-1": "340i 111 125 126 181 236 287 324 351 411 460 515 567 582 618 643 796 894 957 1002 1126 1313 1349 1411 1426 1642 2930 2955 2992 3023", "structure_Å": "C1 0.00 0.00 1.30; C2 0.77 -0.82 2.18; C3 1.68 -0.32 3.27; H4 2.53 -1.00 3.41; H5 2.04 0.68 3.03; H6 1.12 -0.28 4.22; C7 0.36 -2.25 2.23; C8 -1.33 -2.34 1.42; H9 -1.82 -2.42 2.40; O10 0.69 -3.08 3.05; Ru(s) -1.39 -0.79 0.09; Ru(s) 1.44 -0.82 0.03; Ru(s) 0.03 1.60 0.10; Ru(s) 0.04 -3.16 0.10; Ru(s) -2.71 -3.16 0.06"}}, "run_times": ["a search for a fragment's poses with the learned potential PET-MAD (74 atoms): 541 s on 16 vCPUs (AMD EPYC).", "a search for a step's saddles with the learned potential PET-MAD (74 atoms): 615 s on 16 vCPUs (AMD EPYC).", "rev-vdW-DF2 search for a saddle and its ends in our DFT code, with the learned potential PET-MAD choosing the steps (74 atoms): 379 s on 16 vCPUs (AMD EPYC).", "rev-vdW-DF2 relaxation of a slab in our DFT code (64 atoms): 29 s on 16 vCPUs (AMD EPYC).", "rev-vdW-DF2 single point on a slab in our DFT code, with a search for lower electronic states, 3 runs (64 to 74 atoms): 18 to 365 s each on 16 vCPUs (AMD EPYC).", "r²SCAN+rVV10 single point on a slab in our DFT code, with a search for lower electronic states, 2 runs (64 to 74 atoms): 115 to 189 s each on 16 vCPUs (AMD EPYC).", "optB88-vdW single point on a slab in our DFT code, with a search for lower electronic states, 2 runs (64 to 74 atoms): 35 to 53 s each on 16 vCPUs (AMD EPYC).", "RPBE single point on a slab in our DFT code, with a search for lower electronic states, 2 runs (64 to 74 atoms): 31 to 42 s each on 16 vCPUs (AMD EPYC).", "searches for saddles and their ends with a learned potential, and not DFT (74 atoms): 22 s on one shared H100.", "rev-vdW-DF2 force constants of an adsorbate by finite differences in our DFT code, 2 runs (74 atoms): 400 to 430 s each on 16 vCPUs (AMD EPYC)."]}